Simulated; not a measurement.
{"formula": "BaWN3", "space_group": "C2/m", "property": "band gap", "method": {"name": "HSE06, without phonons or spin–orbit coupling, but for the values that name the coupling", "program": "dft", "known_error": "In our tests on 150 semiconductors to which it gave 1 to 4 eV, HSE06 missed the measured gap by 0.3 eV on average, and was up to about 1 eV too narrow in ionic ones."}, "notes": ["HSE06's band edges were sought on its k-mesh, at points where the ground state's bands lie at or near their edges, and where its own levels pointed to a narrower gap. So a place that symmetry doesn't fix is usually taken from those bands, and is only rough.", "The change that spin–orbit coupling makes to the gap is from HSE06 made self-consistent with it.", "Coordinates of k are in the reciprocal axes of the conventional cell."], "caution": "The crystal's structure or ground state is in some doubt; see the notes after the results.", "values": {"band_gap_eV": 2.04, "gap_type": "indirect", "valence_top_at": "near k = (0.5, 0, −0.2)", "conduction_bottom_at": "near k = (0.67, 0, 0.2)", "least_direct_gap_eV": 2.1, "least_direct_gap_at": "near k = (0.45, 0, −0.14)", "band_gap_with_spin_orbit_eV": 2.02, "least_direct_gap_with_spin_orbit_eV": 2.07}, "structure": {"cell": {"a": 13.848, "b": 3.894, "c": 6.499, "beta": 105.52}, "sites": [["Ba", "4i", 0.1025, 0, 0.312], ["W", "4i", 0.3396, 0, 0.1194], ["N", "4i", 0.1903, 0, 0.9794], ["N", "4i", 0.3573, 0, 0.4014], ["N", "4i", 0.4656, 0, 0.0536]], "relaxed_in": "r²SCAN", "starting_structure": "a calculated one from the Materials Project"}, "ground_state": {"method": "r²SCAN", "program": "dft", "energy_above_hull_meV_per_atom": 46, "band_gap_eV": 1.41, "band_gap_with_spin_orbit_eV": 1.39, "magnetic_order": "none"}, "notes_on_the_results": {"notes": ["The remaining notes are on the crystal's structure and ground state.", "Another structure of this formula, one from the Materials Project in space group P2_1/c, lies 9 meV per atom below the crystal."]}, "run_times": {"this_property": ["HSE06 single point with band energies, 2 runs (10 atoms): 7 s (30 k-points, bands at 4 k-points) and 19 s (135 k-points, bands at 12 k-points) on 16 vCPUs (AMD EPYC).", "HSE06+SOC single point with band energies (10 atoms, 30 k-points, bands at 4 k-points): 56 s on 16 vCPUs (AMD EPYC).", "Together these used 22 vCPU-minutes."]}}